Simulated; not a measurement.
{"formula": "CoPS", "space_group": "Pca2_1", "property": "spin–orbit splittings at the band edges", "method": {"name": "r²SCAN with spin–orbit coupling", "program": "dft", "known_error": "In our tests on 11 semiconductors with no atom heavier than tellurium, r²SCAN's split-off energies were typically 5% under the measured ones (in Carrier and Wei, arXiv:cond-mat/0403409), while its gaps are usually too narrow, and its spin splittings have had only one test against measurement (Sakano et al., arXiv:1205.3005)."}, "notes": ["The bands, and so the gap, were made self-consistent with spin–orbit coupling, with no atom moved.", "Coordinates of k are in the reciprocal axes of the conventional cell.", "The remaining notes are on the crystal's structure and ground state.", "The gap in r²SCAN is typically 20 to 30% too narrow, by our tests."], "structure": {"cell": {"a": 5.401, "b": 5.422, "c": 5.39}, "sites": [["Co", "4a", 0.0044, 0.2464, 0], ["P", "4a", 0.1152, 0.1307, 0.3835], ["S", "4a", 0.1143, 0.6373, 0.1119]], "relaxed_in": "r²SCAN", "starting_structure": "a calculated one from the Open Quantum Materials Database"}, "values": {"r²SCAN_gap_without_the_coupling_eV": 1.41, "r²SCAN_gap_with_the_coupling_eV": 1.4, "valence_top_at": "near k = (0.38, 0, 0.39)", "conduction_bottom_at": "near k = (0, 0.12, 0)", "valence_spin_splitting_meV": 6, "conduction_spin_splitting_meV": 11}, "measured": ["Measured on CoPS (pyrite-type derivative, tetragonal): band gap 0.4 eV (298 K)."], "ground_state": {"method": "r²SCAN", "program": "dft", "energy_above_hull_meV_per_atom": 0, "magnetic_order": "none"}, "notes_on_the_results": {"notes": ["Without the coupling, neither edge is a threefold level that lies clear of the other bands, so no split-off energy is given.", "Spins at the valence edge: the band's two branches lie 6.2 meV apart. The edge lies 0.186 Å⁻¹ from the zone-boundary point k = (0.5, 0, 0.5), where time reversal makes them meet, and 210 meV higher than the band there. That is more than the splitting, so the edge has been moved by something else, and no linear coefficient describes it.", "Spins at the conduction edge: the band's two branches lie 11 meV apart. The edge lies 0.145 Å⁻¹ from Γ, where time reversal makes them meet, and 32 meV lower than the band there. That is more than the splitting, so the edge has been moved by something else, and no linear coefficient describes it. Close to Γ the band's branches part by 2αk, with α of 0.16 eV Å along [0 1 0] and next to nothing across it, which doesn't count as the edge's."]}, "run_times": {"this_property": ["r²SCAN+SOC single point with band energies (12 atoms, 54 k-points, with a search for the band edges over many further k-points): 29 s on 16 vCPUs (AMD EPYC)."]}}